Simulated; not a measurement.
{"formula": "Ag3AsS4", "space_group": "Pmn2_1", "property": "point defect", "of": {"defect": "Ni on As's site"}, "method": {"name": "DD-RSH-CAM supercell at one k-point, with the atoms held where r²SCAN left them after a search in PBEsol, and corrected for its size", "program": "VASP 6.6.1, with our DFT code for the band gap and the permittivities, and pydefect 0.10.1 for the correction", "known_error": "Only four levels of V to Ni in semiconductors were checked, which were 0.5 eV from measured ones on average and up to 1.2."}, "notes": ["Charges from +3 to −4 were calculated, in a supercell of 48 atoms whose images lie 9.6 Å apart. There, at one mean-value k-point, away from Γ, VASP relaxed 35 defect structures with PBEsol, and then, with r²SCAN, the best at each charge that the defect held. A relaxation stops, often at its first step in the second functional, once it is predicted to gain under 4 meV more in the first or 8 meV in the second, and that gain is counted. One that runs out of steps may have up to 50 meV left. The size correction (after Kumagai and Oba) uses a static permittivity of 9.7 to 10.3 by axis.", "The remaining notes are on the crystal's structure and ground state.", "r²SCAN puts Cu's and Ag's filled d levels too high, so such a compound's gap is typically 0.6 to 1.1 eV too narrow, and can close."], "caution": "Some of these results are doubtful; see the notes after them.", "structure": {"cell": {"a": 7.817, "b": 6.987, "c": 6.615}, "sites": [["Ag", "2a", 0, 0.1495, 0], ["Ag", "4b", 0.2327, 0.3096, 0.46], ["As", "2a", 0, 0.8143, 0.4792], ["S", "2a", 0, 0.1029, 0.6101], ["S", "2a", 0, 0.8132, 0.1485], ["S", "4b", 0.2294, 0.6592, 0.5839]], "relaxed_in": "r²SCAN", "starting_structure": "a measured one from the Crystallography Open Database"}, "values": {"stable_charges": null, "transition_levels": null}, "ground_state": {"method": "r²SCAN", "program": "our DFT code", "energy_above_hull_meV_per_atom": 0, "magnetic_order": "none"}, "notes_on_the_results": {"notes": ["VASP then ran DD-RSH-CAM on seven of the defect's structures and on the perfect cell, with the atoms held. Those are the states that were stable in r²SCAN or might become so, and the hybrid hasn't tested any other charge. The valence-band top is the perfect cell's highest level, moved by r²SCAN's step from its k-point to the true top, and the gap of 2.0 eV is DD-RSH-CAM's by our DFT code. DD-RSH-CAM's share of exact exchange falls from 100% at short range to 13% at long range, which is the inverse of the crystal's electronic permittivity, and is half way between at 0.4 Å.", "Its levels in DD-RSH-CAM aren't settled, since at a charge of +2 a carrier has a wide orbital, which in so small a cell gains up to 0.2 eV too much by exchange with itself.", "Counting from the valence-band top, the study from r²SCAN's energies, in HSE06's gap of 1.6 eV, has (+1/0) at 0.49 eV; (0/−1) at 0.93 eV; (−1/−2) at 1.37 eV. That puts (+1/0) 1.07 eV, (0/−1) 0.64 eV and (−1/−2) 0.20 eV below HSE06's conduction-band bottom.", "These further numbers aren't settled. By DD-RSH-CAM's own states, at +3, +2, +1, 0, −1, −2 and −3, (+2/0) lies 0.10 eV above the valence-band top, (0/−1) lies 0.49 eV above the valence-band top, (−1/−2) lies 0.96 eV below the conduction-band bottom and (−2/−3) lies 0.09 eV below the conduction-band bottom. The energy of so spread a hole depends on the cell. At its one k-point, the perfect crystal's highest filled level lies 0.21 eV below the valence-band top, and the hole gains up to 0.24 eV by exchange with itself."]}, "run_times": {"this_property": ["Our DFT code, r²SCAN DFPT permittivity and Born charges with their ground state (16 atoms, 72 k-points, 294-point k-mesh for the density and further k-points of its own for the field's response): 11 s on one H100 GPU.", "Our DFT code, RPA@r²SCAN dielectric matrix at one q-point with its ground state (16 atoms, 2 k-points, 1,507 empty bands, 150 eV screening cutoff): 40 s on 16 vCPUs (AMD EPYC).", "Our DFT code, DD-RSH-CAM single point (16 atoms, 54 k-points): 3.1 min on 16 vCPUs (AMD EPYC).", "Our DFT code, DD-RSH-CAM's screened stand-in single point with band energies (16 atoms, 54 k-points, bands at 2 k-points): 4.4 min on 16 vCPUs (AMD EPYC).", "Our DFT code, r²SCAN single point (16 atoms, 36 k-points): 10 s on 4 vCPUs (AMD EPYC).", "Our DFT code, HSE06 single point with band energies (16 atoms, 54 k-points, bands at 2 k-points): 3.8 min on 16 vCPUs (AMD EPYC).", "Our DFT code, r²SCAN single point with band energies (16 atoms, 54 k-points, bands at 4 k-points): 17 s on 4 vCPUs (AMD EPYC).", "Our DFT code, r²SCAN DFPT Γ-point phonons, permittivity and Born charges with their ground state (16 atoms, 72 k-points, 294-point k-mesh for the density and further k-points of its own for the field's response): 5.4 min on 16 vCPUs (AMD EPYC).", "pydefect, finite-size charge corrections, 52 runs: 1 to 3 s each on 4 vCPUs (AMD EPYC), summing to 1.7 min.", "Its runs, timed or not, include those on the perfect crystal, and the semilocal search for the defect's structures."]}}